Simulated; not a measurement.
{"series": "Mo(Cp)* → Mo(cyclo[CCHCHCHCH])* + H* (Cp is cyclopentadienyl, C5H5), on the clean faces of conductors", "what_changes": "the face", "about": "These values are gathered from the members' own records, and the series may have further members that aren't given here. A pair of members is compared in the methods that have both. The methods disagree on it if two put it in opposite orders, each by more than any stated margin, and it's otherwise too close to tell if one is within that margin. Signs are counted likewise. A percentage is null where the mean size is within the margin. Agreement between methods doesn't show that they're right.", "quantities": [{"quantity": "the reaction's energy, in eV", "methods_and_checks": ["Plane-wave PAW DFT. rev-vdW-DF2 made the structures and vibrations, from starts that learned potentials proposed, and r²SCAN+rVV10, optB88-vdW and RPBE are single points on those structures. optB88-vdW is close kin to rev-vdW-DF2, so their agreement shows little, and RPBE has no dispersion, so it binds large fragments too weakly. A star marks what is adsorbed. Each fragment is alone in its cell on a clean face, where a film that grows is crowded and rough. Energies are electronic, with no zero-point energy unless they say so. Against 9 binding energies of H, O and small molecules on Ru, Rh and Ir, derived from measurements, the mean absolute error was 0.33 eV (29% of the mean size) in rev-vdW-DF2, 0.49 (43%) in r²SCAN+rVV10, 0.33 (29%) in optB88-vdW and 0.29 (25%) in RPBE. In rev-vdW-DF2, all of them were too strong. RPBE's error is mostly that of NH₃ and two alkanes, which it binds too weakly or not at all. In rev-vdW-DF2, 7 differences between them of over 0.2 eV (0.61 on average) were 25% off, and 100% had the right sign. So rev-vdW-DF2 missed our pass mark (0.2 eV and 25%, with differences under 50% off and 85% right in sign). Trends between faces are barely tested. No measured case had a halogen, a precursor or a large ligand, or was on Mo or a compound. In all 26 whole reactions that were checked against tabulated enthalpies (of metal halides, carbonyls and RuO₄), all four methods put the way from the gaseous precursor to the film too far uphill, by a mean 1.6 to 1.9 eV a molecule (47% to 57% of the mean size). Their spread doesn't show this error, and how it's shared among the steps is unknown."], "members": [{"member": "Mo(110)", "note": "Mo(Cp)* has a ring that lies on the slab, and holds its Mo by only one carbon, so it's well on the way to splitting. Mo(cyclo[CCHCHCHCH])* has a ring that lies on the slab, and holds its Mo by only one carbon, so it's well on the way to splitting.", "rev-vdW-DF2": -0.29, "r²SCAN+rVV10": -0.35, "optB88-vdW": -0.28, "RPBE": -0.27}, {"member": "Mo(111)", "rev-vdW-DF2": 0.25, "r²SCAN+rVV10": 0.19, "optB88-vdW": 0.32, "RPBE": 0.67}, {"member": "Mo(321)", "rev-vdW-DF2": -0.52, "r²SCAN+rVV10": -0.58, "optB88-vdW": -0.55, "RPBE": -0.54}, {"member": "Mo₃Si(110)", "rev-vdW-DF2": 0.55, "r²SCAN+rVV10": 0.53, "optB88-vdW": 0.63, "RPBE": 0.82}, {"member": "Mo₅Si₃(110)", "rev-vdW-DF2": 0.58, "r²SCAN+rVV10": 0.58, "optB88-vdW": 0.66, "RPBE": 0.93}, {"member": "hexagonal MoSi₂(10-11)", "rev-vdW-DF2": 0.0, "r²SCAN+rVV10": -0.16, "optB88-vdW": 0.08, "RPBE": 0.18}, {"member": "tetragonal MoSi₂(110)", "rev-vdW-DF2": 0.33, "r²SCAN+rVV10": 0.4, "optB88-vdW": 0.39, "RPBE": 0.61}, {"member": "tetragonal MoSi₂(112)", "rev-vdW-DF2": 0.13, "r²SCAN+rVV10": 0.09, "optB88-vdW": 0.12, "RPBE": 0.18}, {"member": "β-Mo₂N(001)", "rev-vdW-DF2": -0.02, "r²SCAN+rVV10": 0.07, "optB88-vdW": 0.16, "RPBE": 0.46}], "agreement": {"margin": 0.05, "all methods but RPBE": {"on_each_member's_sign": {"agree": 7, "disagree": 1, "too_close_to_tell": 1}, "on_each_pair's_order": {"agree": 32, "disagree": 0, "too_close_to_tell": 4}}, "all methods": {"on_each_member's_sign": {"agree": 7, "disagree": 1, "too_close_to_tell": 1}, "on_each_pair's_order": {"agree": 31, "disagree": 2, "too_close_to_tell": 3}}, "r²SCAN+rVV10 against rev-vdW-DF2": {"on_each_member's_sign": {"agree": 7, "disagree": 0, "too_close_to_tell": 2}, "on_each_pair's_order": {"agree": 33, "disagree": 0, "too_close_to_tell": 3}, "mean_difference": -0.0267, "mean_absolute_difference_as_percent_of_the_mean_size": 21.0, "mean_absolute_difference_in_changes_between_members_as_percent_of_their_mean_size": 19.7}, "optB88-vdW against rev-vdW-DF2": {"on_each_member's_sign": {"agree": 7, "disagree": 0, "too_close_to_tell": 2}, "on_each_pair's_order": {"agree": 32, "disagree": 0, "too_close_to_tell": 4}, "mean_difference": 0.0578, "mean_absolute_difference_as_percent_of_the_mean_size": 22.5, "mean_absolute_difference_in_changes_between_members_as_percent_of_their_mean_size": 16.1}, "RPBE against rev-vdW-DF2": {"on_each_member's_sign": {"agree": 7, "disagree": 0, "too_close_to_tell": 2}, "on_each_pair's_order": {"agree": 31, "disagree": 2, "too_close_to_tell": 3}, "mean_difference": 0.226, "mean_absolute_difference_as_percent_of_the_mean_size": 77.5, "mean_absolute_difference_in_changes_between_members_as_percent_of_their_mean_size": 49.6}}}, {"quantity": "the barrier, as the rise from the reactants to the highest of them, the top and the products, in eV", "methods_and_checks": ["Plane-wave PAW DFT. rev-vdW-DF2 made the structures and vibrations, from starts that learned potentials proposed, and r²SCAN+rVV10, optB88-vdW and RPBE are single points on those structures. optB88-vdW is close kin to rev-vdW-DF2, so their agreement shows little, and RPBE has no dispersion, so it binds large fragments too weakly. A star marks what is adsorbed. Each fragment is alone in its cell on a clean face, where a film that grows is crowded and rough. Energies are electronic, with no zero-point energy unless they say so. Against 15 barriers of small molecules on Ru, Rh, Ir and NiAl, derived from measurements (three are those of functionals that match molecular beams, one of them RPBE), the mean absolute error was 0.41 eV (46% of the mean size) in rev-vdW-DF2, 0.50 (55%) in r²SCAN+rVV10, 0.35 (39%) in optB88-vdW and 0.16 (18%) in RPBE. On average rev-vdW-DF2 put the 7 from the gas 0.56 eV (77%) too low, the 5 splittings on the surface 0.29 eV (31%) too low and the 3 recombinations 0.28 eV (22%) too high. In rev-vdW-DF2, 29 differences between them of over 0.2 eV (0.87 on average) were 58% off, and 86% had the right sign. So rev-vdW-DF2 missed our pass mark (0.2 eV and 25%, with differences under 50% off and 85% right in sign). RPBE met it. Trends between faces are barely tested. No measured case had a halogen, a precursor or a large ligand, or was on Mo or a silicide. In all 26 whole reactions that were checked against tabulated enthalpies (of metal halides, carbonyls and RuO₄), all four methods put the way from the gaseous precursor to the film too far uphill, by a mean 1.6 to 1.9 eV a molecule (47% to 57% of the mean size). Their spread doesn't show this error, and how it's shared among the steps is unknown."], "members": [{"member": "Mo(110)", "note": "Mo(Cp)* has a ring that lies on the slab, and holds its Mo by only one carbon, so it's well on the way to splitting. Mo(cyclo[CCHCHCHCH])* has a ring that lies on the slab, and holds its Mo by only one carbon, so it's well on the way to splitting. ", "rev-vdW-DF2": 0.75, "r²SCAN+rVV10": 0.75, "optB88-vdW": 0.74, "RPBE": 0.72}, {"member": "Mo(111)", "rev-vdW-DF2": 1.21, "r²SCAN+rVV10": 1.29, "optB88-vdW": 1.26, "RPBE": 1.32}, {"member": "Mo(321)", "rev-vdW-DF2": 0.48, "r²SCAN+rVV10": 0.54, "optB88-vdW": 0.51, "RPBE": 0.54}, {"member": "Mo₃Si(110)", "rev-vdW-DF2": 1.63, "r²SCAN+rVV10": 1.7, "optB88-vdW": 1.7, "RPBE": 1.82}, {"member": "Mo₅Si₃(110)", "rev-vdW-DF2": 1.45, "r²SCAN+rVV10": 1.54, "optB88-vdW": 1.56, "RPBE": 1.68}, {"member": "hexagonal MoSi₂(10-11)", "rev-vdW-DF2": 1.66, "r²SCAN+rVV10": 1.62, "optB88-vdW": 1.81, "RPBE": 1.81}, {"member": "tetragonal MoSi₂(110)", "rev-vdW-DF2": 0.77, "r²SCAN+rVV10": 0.84, "optB88-vdW": 0.9, "RPBE": 1.07}, {"member": "tetragonal MoSi₂(112)", "rev-vdW-DF2": 2.1, "r²SCAN+rVV10": 2.23, "optB88-vdW": 2.16, "RPBE": 2.22}, {"member": "β-Mo₂N(001)", "rev-vdW-DF2": 0.64, "r²SCAN+rVV10": 0.78, "optB88-vdW": 0.81, "RPBE": 1.1}], "agreement": {"margin": 0.05, "all methods but RPBE": {"on_each_member's_sign": {"agree": 9, "disagree": 0}, "on_each_pair's_order": {"agree": 33, "disagree": 2, "too_close_to_tell": 1}}, "all methods": {"on_each_member's_sign": {"agree": 9, "disagree": 0}, "on_each_pair's_order": {"agree": 32, "disagree": 2, "too_close_to_tell": 2}}, "r²SCAN+rVV10 against rev-vdW-DF2": {"on_each_member's_sign": {"agree": 9, "disagree": 0}, "on_each_pair's_order": {"agree": 33, "disagree": 0, "too_close_to_tell": 3}, "mean_difference": 0.0667, "mean_absolute_difference_as_percent_of_the_mean_size": 6.4, "mean_absolute_difference_in_changes_between_members_as_percent_of_their_mean_size": 9.8}, "optB88-vdW against rev-vdW-DF2": {"on_each_member's_sign": {"agree": 9, "disagree": 0}, "on_each_pair's_order": {"agree": 33, "disagree": 1, "too_close_to_tell": 2}, "mean_difference": 0.0844, "mean_absolute_difference_as_percent_of_the_mean_size": 7.3, "mean_absolute_difference_in_changes_between_members_as_percent_of_their_mean_size": 10.8}, "RPBE against rev-vdW-DF2": {"on_each_member's_sign": {"agree": 9, "disagree": 0}, "on_each_pair's_order": {"agree": 32, "disagree": 1, "too_close_to_tell": 3}, "mean_difference": 0.177, "mean_absolute_difference_as_percent_of_the_mean_size": 15.4, "mean_absolute_difference_in_changes_between_members_as_percent_of_their_mean_size": 25.0}}}]}